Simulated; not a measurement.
{"formula": "Ga2SnTe4", "space_group": "Cccm", "property": "spin–orbit splittings at the band edges", "method": {"name": "r²SCAN with spin–orbit coupling", "program": "dft", "known_error": "In our tests on 11 semiconductors with no atom heavier than tellurium, r²SCAN's split-off energies were typically 5% under the measured ones (in Carrier and Wei, arXiv:cond-mat/0403409), while its gaps are usually too narrow, and its spin splittings have had only one test against measurement (Sakano et al., arXiv:1205.3005)."}, "notes": ["The bands, and so the gap, were made self-consistent with spin–orbit coupling, with no atom moved.", "The crystal has an inversion, which with time reversal keeps every level twofold, so no band's spins are split.", "Coordinates of k are in the reciprocal axes of the conventional cell.", "The remaining notes are on the crystal's structure and ground state.", "Without spin–orbit coupling, a narrow gap in r²SCAN+rVV10 of a compound of Sb, Te, Hg or Tl can be too wide as well as too narrow.", "With spin–orbit coupling a gap in r²SCAN+rVV10 is usually too narrow, so it needn't be nearer the real one than the gap without."], "values": {"r²SCAN_gap_without_the_coupling_eV": 0.83, "r²SCAN_gap_with_the_coupling_eV": 0.72, "valence_top_at": "near k = (0.02, 0, 0.5)", "conduction_bottom_at": "near k = (0.27, 1, 0)", "valence_spin_splitting_meV": 0, "valence_spin_splitting_coefficient_α_eV_Å": 0, "conduction_spin_splitting_meV": 0, "conduction_spin_splitting_coefficient_α_eV_Å": 0}, "structure": {"cell": {"a": 6.729, "b": 11.336, "c": 11.363}, "sites": [["Ga", "8l", 0.0017, 0.26, 0], ["Sn", "4a", 0, 0, 0.25], ["Te", "8k", 0.25, 0.25, 0.1794], ["Te", "8l", 0.2345, 0.9284, 0]], "relaxed_in": "r²SCAN+rVV10", "starting_structure": "a calculated one from the Alexandria database"}, "ground_state": {"method": "r²SCAN+rVV10", "program": "dft", "energy_above_hull_meV_per_atom": 43, "magnetic_order": "none"}, "notes_on_the_results": {"notes": ["Without the coupling, neither edge is a threefold level that lies clear of the other bands, so no split-off energy is given."]}, "run_times": {"this_property": ["r²SCAN single point, 2 runs (14 atoms): 13 s (24 k-points) and 24 s (108 k-points) on 4 vCPUs (AMD EPYC).", "r²SCAN single point with band energies, 2 runs (14 atoms, 48 k-points): 14 s (bands at 57 k-points) and 16 s (bands at 49 k-points) on 16 vCPUs (AMD EPYC).", "r²SCAN single point with band energies (14 atoms, 48 k-points, bands at 6 k-points): 19 s on 4 vCPUs (AMD EPYC).", "r²SCAN+SOC single point with band energies (14 atoms, 32 k-points, with a search for the band edges over many further k-points): 20 s on 16 vCPUs (AMD EPYC).", "Together these used 17 vCPU-minutes."]}}